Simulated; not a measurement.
{"formula": "MnSnGeO6", "space_group": "P4_2nm", "property": "effective masses", "method": {"name": "r²SCAN+U without spin–orbit coupling or phonons, as the bare bands' conductivity masses, averaged over each edge's carriers at 300 K", "program": "The DFT code and BoltzTraP2 26.3.1", "known_error": "We have no test on magnets, whose masses depend strongly on the functional and the U."}, "notes": ["A carrier's mass is the harmonic mean over directions.", "The distance to the next band is the least at one k-point, among the states within 0.1 eV of the edge.", "A density-of-states mass is that of one band with both spins which would hold as many carriers.", "The moments are held in their order, which a real crystal may have lost at 300 K. Another order, even of nearly the same energy, can halve or double a heavy mass.", "Values are capped at 50 mₑ. A heavier mass is only rough, and the interpolation's noise can make it far too light.", "These masses can depend strongly on the U, and with the same U two codes differed by a quarter in one of our tests. Real carriers in such a crystal may hop as small polarons, which are left out.", "The remaining notes are on the crystal's structure and ground state.", "In our tests on oxides, the gap in r²SCAN with a U missed measured ones by 0.5 eV on average, and was about as often too wide as too narrow.", "r²SCAN+U can choose the wrong magnetic order, or give one to a crystal that really has none."], "caution": "Some of these results are doubtful; see the notes after them.", "values": {"electron_mass_mₑ": 0.82, "electron_masses_by_direction_mₑ": {"in the ab plane": 0.55, "along c": "over 50"}, "electron_density_of_states_mass_mₑ": 1.9, "effective_density_of_conduction_states_at_300_K_per_cm3": 6.5e+19, "conduction_bottom_at": "A", "distance_to_the_next_conduction_band_of_its_spin_eV": 0.0, "distance_to_the_conduction_bottom_of_the_other_spin_eV": 0.97, "hole_mass_mₑ": 1.6, "hole_masses_by_direction_mₑ": {"in the ab plane": 1.4, "along c": 1.9}, "hole_density_of_states_mass_mₑ": 0.98, "effective_density_of_valence_states_at_300_K_per_cm3": 2.4e+19, "valence_top_at": "Γ", "distance_to_the_next_valence_band_of_its_spin_eV": 0.39, "distance_to_the_valence_top_of_the_other_spin_eV": 0.11}, "structure": {"cell": {"a": 4.526, "c": 8.97}, "sites": [["Mn", "2a", 0, 0, 0], ["Sn", "2a", 0, 0, 0.3329], ["Ge", "2a", 0, 0, 0.6657], ["O", "4c", 0.1815, 0.1815, 0.8316], ["O", "4c", 0.2003, 0.2003, 0.5096], ["O", "4c", 0.2014, 0.2014, 0.1571]], "relaxed_in": "r²SCAN+U (U = 1.7 eV on Mn)", "starting_structure": "a calculated one from the Alexandria database"}, "ground_state": {"method": "r²SCAN+U", "program": "dft", "energy_above_hull_meV_per_atom": 42, "magnetic_order": "ferromagnetic"}, "notes_on_the_results": {"notes": ["Electrons, whose edge lies at A: 0.55 mₑ in the ab plane and over 140 along c, with a harmonic mean of 0.82. Their density-of-states mass, that of one band with both spins which would hold as many carriers as all their valleys do, is 1.89 mₑ. At the edge's own wavevector, the next band of its spin lies 0.02 eV higher. Among the states within 0.1 eV of the edge, that vertical distance falls to zero. The other spin's edge lies about 0.97 eV higher.", "The gap of these bands, 1.19 eV, is well under HSE06's, 2.35, but HSE06 can overstate the gaps of such compounds, so either may be the nearer."]}, "run_times": {"this_property": ["r²SCAN+U single point with band energies, 6 runs (18 atoms, 192 k-points, spin-polarised): from 22 s (bands at 40 k-points) to 53 s (bands at 241 k-points) on 16 vCPUs (AMD EPYC), summing to 4.4 min.", "BoltzTraP2, band interpolation and Boltzmann transport (18 atoms, 6 bands, 658 irreducible k-points): 19 s on 4 vCPUs (Intel Xeon).", "Together these used 71 vCPU-minutes."]}}